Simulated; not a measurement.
{"formula": "C4H16Cl2N8NiS4", "space_group": "I4", "property": "relaxed structure and formation energy", "method": {"name": "r²SCAN+rVV10", "program": "dft", "known_error": "On molecular and organic crystals with hydrogen in our tests, none with a Hubbard U, it put 14 formation energies 0.1 eV per atom below their measured enthalpies, and made volumes 5% too small, on average. Its competing phases and elements may have used any of our builds. Put on one zero, their energies agreed within 0.13 meV per atom in nine of ten, but about one magnetic run in fifty ended in another state."}, "notes": ["DFT took every step of the relaxation. No distortion of lower symmetry was looked for, except any that an order of spins or orbitals brings, so the crystal may be unstable against one.", "The hull is built from a list of measured and predicted phases of these elements, in the same method. Most of those were relaxed by a learned potential and then loosely by DFT, which in a few left the potential's cell as it was.", "In our tests the cohesive energies of 22 transition metals missed by 0.4 eV per atom on average, and a compound carries its elements' errors in proportion.", "The formation energy leaves out zero-point energy, which matters with so much hydrogen, and in our tests those of compounds rich in N–H bonds lay 0.06 to 0.19 eV per atom below their measured enthalpies.", "The cohesive energy is relative to free atoms, and not to free molecules.", "An organic compound can lie far above the hull and still keep, since its bonds change only over high barriers.", "The groups are judged by their atoms' distances, and leave out bonds to metals.", "A label such as N1 counts that element's sites, in the structure's order.", "Our list of phases has no other structure of this formula, so none was compared.", "Its gap is called direct or indirect in the zone of the magnetic cell, which is twice as large as the crystal's primitive cell and folds its bands.", "Without a U, the gap in r²SCAN+rVV10 of a compound with moments on an open d shell can be several times too narrow.", "r²SCAN+rVV10 can choose the wrong magnetic order, or give one to a crystal that really has none."], "structure": {"cell": {"a": 9.544, "c": 8.754}, "sites": [["Ni", "2a", 0, 0, 0.0004], ["C", "8c", 0.1533, 0.3269, 0.0785], ["N", "8c", 0.0453, 0.6993, 0.5445], ["N", "8c", 0.2091, 0.2592, 0.1962], ["H", "8c", 0.0113, 0.3478, 0.4618], ["H", "8c", 0.0021, 0.7796, 0.6039], ["H", "8c", 0.162, 0.8269, 0.2217], ["H", "8c", 0.2006, 0.7888, 0.7592], ["S", "8c", 0.0247, 0.2529, 0.9679], ["Cl", "2a", 0, 0, 0.2744], ["Cl", "2a", 0, 0, 0.714]], "relaxed_in": "r²SCAN+rVV10", "before_relaxation": {"source": "a calculated one from the Materials Project", "space_group": "I4", "cell": {"a": 9.698, "c": 9.039}, "sites": [["Ni", "2a", 0, 0, 0], ["C", "8c", 0.1511, 0.3262, 0.0799], ["N", "8c", 0.0454, 0.6933, 0.5493], ["N", "8c", 0.2051, 0.2593, 0.1949], ["H", "8c", 0.0055, 0.3461, 0.4603], ["H", "8c", 0.0057, 0.7781, 0.6012], ["H", "8c", 0.1622, 0.831, 0.2179], ["H", "8c", 0.1999, 0.7801, 0.7609], ["S", "8c", 0.029, 0.2494, 0.9694], ["Cl", "2a", 0, 0, 0.2669], ["Cl", "2a", 0, 0, 0.7192]]}}, "values": {"formation_energy_eV_per_atom": -0.345, "energy_above_hull_meV_per_atom": 67, "cohesive_energy_eV_per_atom": 3.96, "band_gap_eV": 2.01, "gap_is_direct": false, "least_direct_gap_eV": 2.05, "density_g_per_cm3": 1.81, "volume_Å3_per_atom": 11.39, "magnetic_order": "antiferromagnetic", "kind_of_order_is_decided_in_this_method": true, "net_moment_μB_per_formula_unit": 0.0, "covalent_groups_of_non_metals_per_formula_unit": {"CH4N2S": 4}, "dimensions_of_bonding": 0, "is_polar": true, "nearest_neighbours_Å": {"N–H": 1.01, "C–N": 1.33, "C–S": 1.72, "H–Cl": 2.31, "Ni–Cl": 2.4}, "neighbours": {"Ni": "2 Cl at 2.40 and 2.51 Å and 4 S at 2.44 Å [NiCl₂S₄ octahedron, angles 83 to 97°]", "C": "2 N at 1.33 Å (119° apart) and 1 S at 1.72 Å", "N1 and N2": "2 H at 1.01 Å (119° apart) and 1 C at 1.33 Å", "H1": "1 N at 1.01 Å, facing 1 S at 2.81 Å (N–H···S 133°)", "H2 and H3": "1 N at 1.01 Å, facing 1 Cl at 2.31 Å (N–H···Cl 154 to 155°)", "H4": "1 N at 1.01 Å, facing 1 S at 2.60 Å (N–H···S 145°)", "S": "1 C at 1.72 Å and 1 Ni at 2.44 Å (C–S–Ni 114°)", "Cl1 and Cl2": "4 H at 2.31 Å (bonded to other atoms) and 1 Ni at 2.40 to 2.51 Å"}, "lowest_mixture_of_other_formulas": [{"formula": "C3H6N6", "space_group": "P2_1/c", "share_of_atoms": 0.343, "formation_energy_eV_per_atom": -0.23}, {"formula": "NH4Cl", "space_group": "P-43m", "share_of_atoms": 0.343, "formation_energy_eV_per_atom": -0.706, "structure_is_from": "the Materials Project"}, {"formula": "(NH4)2S5", "space_group": "P2_1/c", "share_of_atoms": 0.171, "formation_energy_eV_per_atom": -0.3, "structure_is_from": "the Materials Project"}, {"formula": "NiS2", "space_group": "Pa-3", "share_of_atoms": 0.086, "formation_energy_eV_per_atom": -0.46, "structure_is_from": "the Materials Project"}, {"formula": "C", "share_of_atoms": 0.046}, {"formula": "N2", "space_group": "P4_2/mnm", "share_of_atoms": 0.011, "formation_energy_eV_per_atom": -0.047, "structure_is_from": "the Materials Project"}], "energy_above_that_mixture_meV_per_atom": 67}, "notes_on_the_results": {"notes": ["Through its 4 S and 2 Cl, Ni shares corners with 4 C. Through its 2 N and 1 S, C shares a corner with 1 Ni.", "The strongest bonds, judged by their lengths, form separate NiC₄N₈H₁₆S₄Cl₂ groups, and the shortest contact between those is H–Cl at 2.31 Å. Between atoms other than H it is N–Cl at 3.26 Å.", "Started from a learned potential's guess instead, DFT ends with 25 of the 35 atoms over 0.15 Å from the places that are given, by up to 0.47 Å for H, in a cell that is strained by up to 15%, and with other spins. That is 438 meV higher for all 35 atoms together, or 13 meV per atom.", "The formation energy is relative to ferromagnetic fcc Ni, graphite, N₂ molecules, H₂ molecules, orthorhombic S₈ and Cl₂ molecules.", "The relaxed crystal is itself among the listed phases, one from the Materials Project, and the Materials Project or the COD lists a sample in its space group.", "The spins lie 8.0 Å or more apart and hardly couple, so they would be paramagnetic at all but the lowest temperatures."]}, "run_times": {"relaxation_and_ground_state": ["The learned potential PET-OMat, first guess at the structure, which DFT may not use (35 atoms): 19 s on 4 vCPUs (Intel Xeon).", "r²SCAN+rVV10 single point, 8 runs: from 12 s (35 atoms, 3×3×3 k-mesh, spin-polarised, light settings) to 29 s (35 atoms, 128 k-points, spin-polarised) on 16 vCPUs (Intel Xeon), summing to 2.5 min.", "r²SCAN+rVV10 single point, 2 runs (35 atoms, light settings): 30 s (3×3×3 k-mesh) and 40 s (16 k-points, spin-polarised) on 4 vCPUs (Intel Xeon).", "r²SCAN+rVV10 relaxation, 11 runs: from 9 s (35 atoms, 3×3×3 k-mesh, 2 steps) to 2.6 min (70 atoms, 64 k-points, spin-polarised, 2 steps) on 16 vCPUs (Intel Xeon), summing to 7.3 min.", "r²SCAN+rVV10 single point with band energies, 2 runs (70 atoms, 64 k-points, spin-polarised): 4.4 min (bands at 67 k-points) and 7.3 min (bands at 96 k-points) on 16 vCPUs (Intel Xeon).", "Together these used 5.9 vCPU-hours."]}}